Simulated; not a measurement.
{"formula": "Li2UV2S6", "space_group": "C2/m", "property": "a calculation that gave no result", "of": {"calculation": "a fit to the energies of spin orders", "settings": {"transition": "Néel"}}, "method": {"name": "a fit to the energies of spin orders, for the crystal as relaxed in r²SCAN", "program": "The DFT code for the ground state"}, "notes": ["The remaining notes are on the crystal's structure and ground state.", "A partly filled 5f shell has several states in r²SCAN, and a calculation can end in one that is up to 0.1 eV per atom above the lowest, with another gap and another ranking of the magnetic orders.", "The ground state's moments on uranium are the spins alone, without the orbital moments that spin–orbit coupling brings. The real moments on uranium, and their order, may be quite different, or they may vanish.", "r²SCAN puts the filled 5f levels of uranium too high and the empty ones too low, so the real gap may be much wider than r²SCAN's.", "r²SCAN can choose the wrong magnetic order, or give one to a crystal that really has none."], "caution": "Some of these results are doubtful; see the notes after them.", "structure": {"cell": {"a": 6.277, "b": 10.758, "c": 6.489, "beta": 108.05}, "sites": [["Li", "4g", 0, 0.173, 0], ["U", "2c", 0, 0, 0.5], ["V", "4h", 0, 0.3446, 0.5], ["S", "4i", 0.2723, 0, 0.2577], ["S", "8j", 0.2554, 0.3205, 0.2727]], "relaxed_in": "r²SCAN", "starting_structure": "a calculated one from the Alexandria database"}, "ground_state": {"method": "r²SCAN", "program": "dft", "energy_above_hull_meV_per_atom": 0, "magnetic_order": "antiferromagnetic", "kind_of_order_is_decided_in_this_method": false}, "notes_on_the_results": {"notes": ["Those differ slightly, which adds to the error of any difference between the runs, and can by itself fail a check.", "The calculation in r²SCAN gave no ordering temperature. The couplings were to be fitted to the energies of collinear orders. 15 runs were made, in cells of up to 22 atoms, of which 5 are left out, for moments that changed their sizes or directions. The k-meshes have 48 to 100 points. That leaves too few to fix the couplings, so there are no values. Spins that turn over or change size with their order don't follow a Heisenberg model.", "The remaining notes are on the crystal's structure and ground state.", "The magnetic order is undecided, since the lowest states are too close to rank with confidence.", "The gap depends on the order: in r²SCAN and on the same k-points, another state, with a net moment of 6.0 μB per formula unit, has a gap that is 0.11 eV narrower."]}, "run_times": {"this_calculation": ["r²SCAN single point, 9 runs (22 atoms, spin-polarised): from 14 s (50 k-points) to 33 s (48 k-points) on 16 vCPUs (Intel Xeon), summing to 3.4 min.", "r²SCAN single point, 2 runs (11 atoms, 100 k-points, spin-polarised): 20 to 45 s each on 4 vCPUs (Intel Xeon).", "r²SCAN single point, 3 runs (22 atoms, spin-polarised): from 25 s to 90 s (both of those: 48 k-points) on 16 vCPUs (Intel Xeon), summing to 2.6 min.", "r²SCAN single point (11 atoms, 100 k-points, spin-polarised): 73 s on 4 vCPUs (Intel Xeon).", "Together these used 1.8 vCPU-hours."]}}